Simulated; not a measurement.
{"formula": "Sc4AsS4", "space_group": "I4/m", "property": "relaxed structure and formation energy", "method": {"name": "r²SCAN", "program": "dft", "known_error": "On compounds other than oxides and halides in our tests, it missed measured formation enthalpies by 0.06 eV per atom and volumes by 1.6% on average. Its competing phases and elements may have used one too. Put on one zero, their energies agreed within 0.13 meV per atom in nine of ten, but about one magnetic run in fifty ended in another state."}, "notes": ["A learned potential took the relaxation's first steps, and DFT finished it. No distortion of lower symmetry was looked for, except any that an order of spins or orbitals brings, so the crystal may be unstable against one.", "The hull is built from a list of measured and predicted phases of these elements, in the same method. Most of those were relaxed by a learned potential and then loosely by DFT, which in a few left the potential's cell as it was.", "In our tests the cohesive energies of 22 transition metals missed by 0.4 eV per atom on average, and a compound carries its elements' errors in proportion.", "The states at the Fermi level are averaged over about 0.1 eV.", "The formation energy is relative to hcp Sc (ferromagnetic in r²SCAN, unlike the real metal; the moments lower it by about 40 meV per atom), black As (not its usual form) and orthorhombic S₈.", "Our list of phases has no other structure of this formula, so none was compared."], "structure": {"cell": {"a": 8.352, "c": 5.219}, "sites": [["Sc", "8h", 0.1023, 0.2945, 0], ["As", "2a", 0, 0, 0], ["S", "8h", 0.1901, 0.6023, 0]], "relaxed_in": "r²SCAN", "before_relaxation": {"source": "a calculated one from the Alexandria database", "space_group": "I4/m", "cell": {"a": 8.357, "c": 5.234}, "sites": [["Sc", "8h", 0.102, 0.2962, 0], ["As", "2a", 0, 0, 0], ["S", "8h", 0.1915, 0.6023, 0]]}}, "values": {"formation_energy_eV_per_atom": -2.006, "energy_above_hull_meV_per_atom": 73, "cohesive_energy_eV_per_atom": 5.43, "band_gap_eV": 0.0, "states_at_fermi_level_per_eV_per_atom": 0.28, "unenhanced_sommerfeld_coefficient_mJ_per_K2_per_mol_of_atoms": 0.66, "density_g_per_cm3": 3.49, "volume_Å3_per_atom": 20.23, "magnetic_order": "none", "dimensions_of_bonding": 3, "is_polar": false, "nearest_neighbours_Å": {"Sc–S": 2.59, "Sc–As": 2.6}, "neighbours": {"Sc": "5 S at 2.59 to 2.67 Å and 1 As at 2.60 Å [ScS₅As octahedron, angles 86 to 94°]", "As": "4 Sc at 2.60 Å", "S": "5 Sc at 2.59 to 2.67 Å"}, "shortest_distances_of_other_pairs_Å": {"Sc–Sc": 3.67}, "lowest_mixture_of_other_formulas": [{"formula": "Sc3S4", "space_group": "C2/m", "share_of_atoms": 0.622, "formation_energy_eV_per_atom": -2.217, "structure_is_by_analogy": true}, {"formula": "Sc6As5S", "space_group": "C2/m", "share_of_atoms": 0.267, "formation_energy_eV_per_atom": -1.706, "structure_is_from": "Alexandria"}, {"formula": "Sc2S3", "space_group": "Fddd", "share_of_atoms": 0.111, "formation_energy_eV_per_atom": -2.197, "structure_is_from": "the Materials Project"}], "energy_above_that_mixture_meV_per_atom": 73}, "notes_on_the_results": {"notes": ["No lower state came from starting with parallel spins."]}, "run_times": {"relaxation_and_ground_state": ["The learned potential PET-MAD, first guess at the structure, which DFT may not use (9 atoms): 12 s on 4 vCPUs (Intel Xeon).", "r²SCAN single point, 5 runs (9 atoms): from 7 s (45 k-points, spin-polarised) to 14 s (180 k-points, spin-polarised, light settings) on 4 vCPUs (AMD EPYC), summing to 51 s.", "r²SCAN relaxation (9 atoms, 256 k-points, 4 steps): 8 s on 16 vCPUs (AMD EPYC).", "r²SCAN single point with band energies (9 atoms, 256 k-points, bands at 191 k-points): 9 s on 16 vCPUs (AMD EPYC).", "Together these used 8.7 vCPU-minutes."]}}